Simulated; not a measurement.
{"formula": "Cu2HfTeSeS", "space_group": "C2/m", "property": "relaxed structure and formation energy", "method": {"name": "r²SCAN", "program": "dft", "known_error": "On compounds other than oxides and halides in our tests, it missed measured formation enthalpies by 0.06 eV per atom and volumes by 1.6% on average. Its competing phases and elements may have used any of our builds. Put on one zero, their energies agreed within 0.13 meV per atom in nine of ten, but about one magnetic run in fifty ended in another state."}, "notes": ["A learned potential took the relaxation's first steps, and DFT finished it. No distortion of lower symmetry was looked for, except any that an order of spins or orbitals brings, so the crystal may be unstable against one.", "The values with spin–orbit coupling rest on a further run, with no atom moved. All the others leave it out.", "The hull is built from a list of measured and predicted phases of these elements, in the same method. Most of those were relaxed by a learned potential and then loosely by DFT, which in a few left the potential's cell as it was.", "In our tests the cohesive energies of 22 transition metals missed by 0.4 eV per atom on average, and a compound carries its elements' errors in proportion.", "A label such as Cu1 counts that element's sites, in the structure's order.", "Our list of phases has no other structure of this formula, so none was compared.", "r²SCAN puts Cu's and Ag's filled d levels too high, so such a compound's gap is typically 0.6 to 1.1 eV too narrow, and can close."], "caution": "Some of these results are doubtful; see the notes after them.", "values": {"formation_energy_eV_per_atom": -0.817, "energy_above_hull_meV_per_atom": 60, "cohesive_energy_eV_per_atom": 4.47, "band_gap_eV": 0.52, "gap_is_direct": false, "least_direct_gap_eV": 0.75, "density_g_per_cm3": 6.69, "volume_Å3_per_atom": 22.52, "magnetic_order": "none", "formation_energy_with_spin_orbit_eV_per_atom": -0.811, "band_gap_with_spin_orbit_eV": 0.47, "least_direct_gap_with_spin_orbit_eV": 0.7, "dimensions_of_bonding": 3, "is_polar": false, "nearest_neighbours_Å": {"Cu–S": 2.35, "Cu–Se": 2.42, "Hf–S": 2.5, "Cu–Te": 2.57}, "neighbours": {"Cu1": "2 S at 2.35 and 2.36 Å, 2 Se at 2.42 Å, 1 Cu at 2.64 Å and 2 Hf at 2.91 Å [CuS₂Se₂ tetrahedron]", "Cu2": "1 Se at 2.44 Å, 3 Te (1 at 2.57 and 2 at 2.66 Å), 2 Cu at 2.61 Å and 1 Hf at 2.84 Å [CuSeTe₃ tetrahedron, angles 95 to 120°]", "Hf": "2 S at 2.50 Å, 1 Se at 2.55 Å, 3 Cu (1 at 2.84 and 2 at 2.91 Å) and 3 Te (2 at 3.04 and 1 at 3.10 Å) [HfS₂SeTe₃ octahedron, angles 74 to 103°]", "Te": "3 Cu (1 at 2.57 and 2 at 2.66 Å) and 3 Hf (2 at 3.04 and 1 at 3.10 Å)", "Se": "3 Cu (2 at 2.42 and 1 at 2.44 Å) and 1 Hf at 2.55 Å", "S": "2 Cu at 2.35 and 2.36 Å and 2 Hf at 2.50 Å"}, "shortest_distances_of_other_pairs_Å": {"Hf–Hf": 3.92}, "lowest_mixture_of_other_formulas": [{"formula": "Cu7Te4", "space_group": "P-3m1", "share_of_atoms": 0.458, "formation_energy_eV_per_atom": -0.081, "structure_is_from": "OQMD"}, {"formula": "HfS2", "space_group": "P-3m1", "share_of_atoms": 0.25, "formation_energy_eV_per_atom": -1.804, "structure_is_from": "the Materials Project"}, {"formula": "HfSe2", "space_group": "P-3m1", "share_of_atoms": 0.25, "formation_energy_eV_per_atom": -1.554, "structure_is_from": "the Materials Project"}, {"formula": "Cu", "share_of_atoms": 0.042}], "energy_above_that_mixture_meV_per_atom": 60}, "structure": {"cell": {"a": 19.319, "b": 3.925, "c": 7.222, "beta": 99.31}, "sites": [["Cu", "4i", 0.0424, 0, 0.163], ["Cu", "4i", 0.2896, 0, 0.5751], ["Hf", "4i", 0.3616, 0, 0.9511], ["Te", "4i", 0.2512, 0, 0.2176], ["Se", "4i", 0.4174, 0, 0.6542], ["S", "4i", 0.0811, 0, 0.8711]], "relaxed_in": "r²SCAN", "before_relaxation": {"source": "a calculated one from the Open Quantum Materials Database", "space_group": "C2/m", "cell": {"a": 19.261, "b": 3.94, "c": 7.166, "beta": 97.72}, "sites": [["Cu", "4i", 0.0409, 0, 0.1664], ["Cu", "4i", 0.2918, 0, 0.5716], ["Hf", "4i", 0.3625, 0, 0.9492], ["Te", "4i", 0.2498, 0, 0.2136], ["Se", "4i", 0.4202, 0, 0.6466], ["S", "4i", 0.0826, 0, 0.8691]]}}, "notes_on_the_results": {"notes": ["With a gap as narrow as this crystal's, r²SCAN can put the wrong valley lowest, as it does in Ge.", "Through its 2 Se and 2 S, Cu1 shares edges with 1 Cu and 2 Hf, and corners with 4 Cu (Cu–Se–Cu 108 to 111°) and 2 Hf. Through its 3 Te and 1 Se, Cu2 shares a face with 1 Hf, edges with 2 Cu, and corners with 4 Cu (Cu–Te/Se–Cu 95 to 111°) and 7 Hf. Through its 3 Te, 1 Se and 2 S, Hf shares a face with 1 Cu, edges with 2 Cu and 4 Hf, and corners with 9 Cu.", "The formation energy is relative to fcc Cu, hcp Hf, trigonal Te, trigonal Se and orthorhombic S₈.", "No moments survive from a start with parallel spins.", "The band gap is indirect, from Γ to the zone-boundary point k = (0, 0, 0.5). The least direct gap lies at a point near k = (0.5, 0, 0.06). Here k is in the reciprocal axes of the conventional cell."]}, "run_times": {"relaxation_and_ground_state": ["The learned potential PET-MAD, first guess at the structure, which DFT may not use (12 atoms): 13 s on 4 vCPUs (AMD EPYC).", "r²SCAN single point, 4 runs (12 atoms): from 16 s (60 k-points) to 31 s (160 k-points) on 4 vCPUs (AMD EPYC), summing to 96 s.", "r²SCAN relaxation (12 atoms, 80 k-points, 6 steps): 14 s on 16 vCPUs (AMD EPYC).", "r²SCAN single point with band energies (12 atoms, 96 k-points, bands at 139 k-points): 20 s on 16 vCPUs (AMD EPYC).", "r²SCAN single point with band energies, 3 runs (12 atoms, 96 k-points): from 19 s (bands at 10 k-points) to 22 s (bands at 30 k-points) on 4 vCPUs (AMD EPYC), summing to 62 s.", "r²SCAN+SOC single point with band energies (12 atoms, 60 k-points, bands at 12 k-points): 21 s on 16 vCPUs (AMD EPYC).", "Together these used 26 vCPU-minutes."]}}